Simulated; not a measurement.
{"material": "amorphous Sc₀.₉Tb₀.₁O₁.₂₉N₀.₁₄ on GaN", "family": "amorphous insulators on GaN and silicon carbide", "design": {"channel": "GaN", "host": "Sc", "guest": "Tb", "share": 0.1, "nitrogen": 0.1}, "what": "one cell of amorphous Sc₀.₉Tb₀.₁O₁.₂₉N₀.₁₄", "formula": "Sc38Tb4N6O54", "method": "Quenched from the melt with the learned potential PET-MAD, which also gave the vibrations, and relaxed with its cell in r²SCAN (our DFT code). The gap with vibrations is from one snapshot, so its difference from the gap at rest is noisy. A gap is at Γ. It passes over one filled level for every 20 anions, and up to as many empty ones that are spread over fewer than ten atoms. The optical permittivity is from r²SCAN in VASP.", "check_against_measurements": {"summary": "Barriers for holes were compared with 18 photoemission values from three groups, mostly of simple oxides on GaN. A change of insulator within one group's values was 0.63 eV off, against 1.03 eV for predicting no change, but among the metal oxides alone it was hardly better than predicting no change. Barriers for electrons failed the same check (1.6 eV off, no better than no change), and oxynitrides, the interface's own dipole and the other properties are unchecked.", "properties": {"barrier for holes": {"bar": "missed, with an error in a change of 0.63 eV, where 0.5 was allowed and predicting no change gives 1.03", "least_change_taken_as_resolved": "0.65 eV"}}, "failed": {"barrier for electrons": "an error in a change of 1.63 eV, against a bar of 0.50 and 1.60 for predicting no change"}}, "known_limit": "Against 12 measured cases on GaN and SiC, ten of this method's conduction edges were within about 0.8 eV, as often high as low. MgO's was about 3 eV too low, and that of an oxide of Al and Ti 1.5 eV too high. So a change in the barrier for electrons between insulators was no better than predicting none. Where our DFT code holds a lanthanide's 4f shell in the core, it uses pslibrary's PAW files with an added f projector. That projector was set by agreement with VASP, so a repeat in VASP isn't wholly independent.", "caveats": ["The learned potential treated Tb as Y. DFT has Tb with its 4f shell in the core, so the edges leave out any 4f levels.", "By our own rule, a cell is partly crystallised if its cations' strongest Bragg peak is over half a perfect crystal's. Glassy ones have 0.15 to 0.4 of it, and some lie between.", "The hybrid's gaps of these glasses can miss those of real films by about 2 eV either way. Silica's is 9.9 eV against a measured 8.9 (Afanas'ev and Stesmans, 2000), and MgO's barriers on GaN are 2.3 eV for holes and 0.1 for electrons, against a measured 1.2 and 2.8 (Supardan and colleagues, 2019)."], "quench_ps": 13.8, "partly_crystallised": false, "gap_ev": {"r2scan": 3.007, "hse06": 3.91, "dielectric_dependent_pbe0": 4.486, "dielectric_dependent_pbe0_with_vibrations": 4.455}, "cations": {"Sc": {"anions_around": 5.553, "median_bond_angstrom": 2.103}, "Tb": {"anions_around": 7.0, "median_bond_angstrom": 2.388}}, "largest_force_left_ev_angstrom": 0.056, "structure_from_learned_potential": {"lattice_angstrom": [[11.012, 0.0, 0.0], [0.0, 11.012, 0.0], [0.0, 0.0, 11.012]], "sites_fractional": [["O", 0.4625, 0.9005, 0.5637], ["Sc", 0.863, 0.5979, 0.2055], ["Sc", 0.8774, 0.2619, 0.3831], ["Sc", 0.1125, 0.6508, 0.9843], ["O", 0.5589, 0.4683, 0.5712], ["O", 0.0676, 0.4225, 0.8966], ["Tb", 0.366, 0.4698, 0.4961], ["Sc", 0.2642, 0.1241, 0.9986], ["Sc", 0.5802, 0.754, 0.2415], ["Sc", 0.0619, 0.1518, 0.1874], ["O", 0.5693, 0.9378, 0.8256], ["O", 0.3757, 0.9803, 0.0258], ["Sc", 0.0828, 0.8691, 0.1948], ["Sc", 0.1565, 0.2458, 0.4968], ["O", 0.821, 0.181, 0.8282], ["O", 0.5635, 0.7373, 0.0505], ["O", 0.7262, 0.9298, 0.6168], ["O", 0.1898, 0.0276, 0.1721], ["Sc", 0.7014, 0.3407, 0.8421], ["O", 0.753, 0.3921, 0.4318], ["Sc", 0.3753, 0.8024, 0.0401], ["Sc", 0.6505, 0.3032, 0.5636], ["O", 0.1107, 0.8439, 0.3736], ["O", 0.5907, 0.2254, 0.7309], ["N", 0.763, 0.145, 0.272], ["Sc", 0.9028, 0.4952, 0.544], ["O", 0.9972, 0.8097, 0.5866], ["Sc", 0.6126, 0.7904, 0.5409], ["O", 0.2173, 0.8825, 0.7202], ["Sc", 0.5764, 0.237, 0.2852], ["N", 0.6837, 0.5927, 0.2239], ["O", 0.6608, 0.8934, 0.3325], ["Sc", 0.7159, 0.0379, 0.4607], ["N", 0.0347, 0.5494, 0.6632], ["O", 0.0213, 0.7337, 0.8377], ["O", 0.8209, 0.9447, 0.8661], ["O", 0.2137, 0.3697, 0.3668], ["Sc", 0.1526, 0.4321, 0.7369], ["O", 0.4182, 0.1793, 0.2166], ["Tb", 0.3309, 0.7851, 0.4271], ["N", 0.7947, 0.416, 0.6976], ["Sc", 0.4024, 0.5962, 0.7685], ["Sc", 0.367, 0.0053, 0.2178], ["O", 0.3044, 0.665, 0.6167], ["Tb", 0.5828, 0.5009, 0.0616], ["O", 0.966, 0.5838, 0.3736], ["Sc", 0.3924, 0.0796, 0.5229], ["O", 0.1929, 0.0721, 0.5393], ["O", 0.3462, 0.2609, 0.5461], ["Sc", 0.0445, 0.981, 0.4913], ["O", 0.2658, 0.6051, 0.3725], ["N", 0.4915, 0.3966, 0.338], ["Sc", 0.1339, 0.7178, 0.6827], ["O", 0.3399, 0.9831, 0.3859], ["O", 0.9865, 0.3342, 0.5146], ["O", 0.8807, 0.9489, 0.4077], ["O", 0.1178, 0.2554, 0.6896], ["O", 0.2455, 0.571, 0.8774], ["O", 0.9848, 0.0451, 0.6719], ["Sc", 0.1308, 0.522, 0.3082], ["O", 0.1445, 0.5086, 0.1244], ["O", 0.9025, 0.7788, 0.2352], ["O", 0.6192, 0.3075, 0.1122], ["O", 0.4106, 0.7564, 0.8668], ["O", 0.3925, 0.4591, 0.0939], ["Sc", 0.26, 0.4152, 0.9872], ["Sc", 0.6077, 0.7667, 0.8722], ["Sc", 0.3457, 0.3469, 0.232], ["Sc", 0.9413, 0.0674, 0.9348], ["O", 0.1201, 0.0708, 0.9055], ["O", 0.3622, 0.0804, 0.7186], ["Sc", 0.6955, 0.045, 0.7633], ["Sc", 0.626, 0.5221, 0.3885], ["O", 0.7978, 0.1783, 0.5486], ["Sc", 0.4038, 0.2618, 0.7341], ["O", 0.3253, 0.2662, 0.8991], ["Sc", 0.9266, 0.2277, 0.6752], ["O", 0.8081, 0.4049, 0.9809], ["O", 0.9141, 0.3732, 0.2256], ["Sc", 0.9173, 0.7571, 0.4275], ["Tb", 0.9032, 0.5492, 0.8382], ["O", 0.5508, 0.7103, 0.6911], ["Sc", 0.8855, 0.8344, 0.7391], ["N", 0.5777, 0.5043, 0.8504], ["O", 0.1884, 0.7762, 0.0808], ["O", 0.0376, 0.1506, 0.3688], ["O", 0.5687, 0.1516, 0.4637], ["O", 0.9501, 0.2125, 0.0478], ["O", 0.1872, 0.2705, 0.1044], ["Sc", 0.4025, 0.8943, 0.7377], ["O", 0.3346, 0.4335, 0.7008], ["O", 0.9585, 0.9923, 0.1229], ["O", 0.5212, 0.6871, 0.413], ["Sc", 0.7898, 0.2689, 0.1228], ["Sc", 0.1671, 0.0594, 0.7252], ["Sc", 0.817, 0.9587, 0.2386], ["O", 0.943, 0.5908, 0.0404], ["O", 0.4063, 0.8177, 0.2247], ["Sc", 0.0004, 0.398, 0.059], ["O", 0.772, 0.6972, 0.7922], ["O", 0.7664, 0.6589, 0.5196], ["Sc", 0.6637, 0.5628, 0.6904]]}, "structure_after_r2scan": {"lattice_angstrom": [[11.023, 0.066, 0.075], [0.066, 10.916, 0.189], [0.075, 0.189, 11.112]], "sites_fractional": [["O", 0.4635, 0.9033, 0.5583], ["Sc", 0.866, 0.5959, 0.2091], ["Sc", 0.8784, 0.2662, 0.3844], ["Sc", 0.1125, 0.6527, 0.9804], ["O", 0.5592, 0.4701, 0.5712], ["O", 0.0668, 0.4214, 0.8995], ["Tb", 0.3647, 0.4723, 0.4974], ["Sc", 0.2528, 0.1213, 0.9941], ["Sc", 0.5811, 0.7577, 0.2407], ["Sc", 0.0594, 0.149, 0.1896], ["O", 0.568, 0.9332, 0.8229], ["O", 0.3756, 0.9864, 0.0244], ["Sc", 0.0844, 0.8661, 0.1937], ["Sc", 0.1551, 0.2463, 0.4972], ["O", 0.821, 0.1812, 0.8307], ["O", 0.5603, 0.7351, 0.0508], ["O", 0.726, 0.93, 0.6181], ["O", 0.189, 0.0263, 0.1684], ["Sc", 0.7, 0.3399, 0.844], ["O", 0.7527, 0.3937, 0.4333], ["Sc", 0.3765, 0.8057, 0.0399], ["Sc", 0.6533, 0.3044, 0.5691], ["O", 0.1126, 0.8446, 0.3717], ["O", 0.5897, 0.2253, 0.7361], ["N", 0.7657, 0.1478, 0.28], ["Sc", 0.905, 0.4946, 0.5466], ["O", 0.0008, 0.8062, 0.5849], ["Sc", 0.6141, 0.7941, 0.5349], ["O", 0.2196, 0.8748, 0.72], ["Sc", 0.5768, 0.2408, 0.2914], ["N", 0.6874, 0.5967, 0.2251], ["O", 0.6618, 0.8937, 0.3351], ["Sc", 0.719, 0.0423, 0.4631], ["N", 0.0362, 0.5427, 0.6648], ["O", 0.0195, 0.7306, 0.8339], ["O", 0.8222, 0.9443, 0.866], ["O", 0.2133, 0.3736, 0.3669], ["Sc", 0.1541, 0.4232, 0.7423], ["O", 0.4197, 0.1844, 0.2265], ["Tb", 0.3317, 0.7875, 0.4263], ["N", 0.7927, 0.414, 0.6968], ["Sc", 0.4031, 0.5934, 0.7672], ["Sc", 0.3674, 0.0108, 0.2147], ["O", 0.3063, 0.663, 0.6112], ["Tb", 0.585, 0.5043, 0.0634], ["O", 0.9697, 0.5815, 0.3765], ["Sc", 0.3915, 0.0802, 0.5181], ["O", 0.1934, 0.0698, 0.5385], ["O", 0.3427, 0.2627, 0.5469], ["Sc", 0.0466, 0.9796, 0.4883], ["O", 0.2691, 0.6089, 0.3655], ["N", 0.4916, 0.4033, 0.3358], ["Sc", 0.1349, 0.712, 0.6822], ["O", 0.3383, 0.9883, 0.3822], ["O", 0.985, 0.3315, 0.5159], ["O", 0.8818, 0.9471, 0.4103], ["O", 0.1164, 0.2499, 0.6895], ["O", 0.2421, 0.5693, 0.8711], ["O", 0.9835, 0.0378, 0.6683], ["Sc", 0.1344, 0.5284, 0.3048], ["O", 0.1489, 0.5082, 0.1228], ["O", 0.9075, 0.779, 0.2389], ["O", 0.6186, 0.3076, 0.1173], ["O", 0.409, 0.7519, 0.8686], ["O", 0.3947, 0.4564, 0.0875], ["Sc", 0.2612, 0.4142, 0.987], ["Sc", 0.6058, 0.7583, 0.8705], ["Sc", 0.3471, 0.3534, 0.2343], ["Sc", 0.9365, 0.0664, 0.9413], ["O", 0.1128, 0.0655, 0.9022], ["O", 0.3593, 0.0749, 0.7159], ["Sc", 0.6943, 0.043, 0.7645], ["Sc", 0.6251, 0.5239, 0.3887], ["O", 0.7984, 0.1776, 0.5519], ["Sc", 0.4009, 0.255, 0.7324], ["O", 0.3153, 0.2652, 0.8937], ["Sc", 0.9261, 0.2239, 0.6761], ["O", 0.8033, 0.4075, 0.9806], ["O", 0.91, 0.38, 0.2255], ["Sc", 0.9209, 0.7549, 0.4292], ["Tb", 0.9021, 0.5485, 0.8409], ["O", 0.5472, 0.7135, 0.6874], ["Sc", 0.8867, 0.8393, 0.7355], ["N", 0.5799, 0.511, 0.8504], ["O", 0.1886, 0.7756, 0.0768], ["O", 0.0386, 0.1517, 0.3695], ["O", 0.5699, 0.1559, 0.4705], ["O", 0.9475, 0.2137, 0.0514], ["O", 0.1808, 0.2703, 0.1022], ["Sc", 0.4054, 0.8881, 0.7329], ["O", 0.3366, 0.4311, 0.7014], ["O", 0.9578, 0.9925, 0.1256], ["O", 0.5231, 0.69, 0.4112], ["Sc", 0.7902, 0.2752, 0.1264], ["Sc", 0.1647, 0.0505, 0.7232], ["Sc", 0.8179, 0.958, 0.2449], ["O", 0.9444, 0.5904, 0.042], ["O", 0.4069, 0.8231, 0.223], ["Sc", 0.0056, 0.3975, 0.0631], ["O", 0.7709, 0.6991, 0.787], ["O", 0.7688, 0.6601, 0.521], ["Sc", 0.6646, 0.5658, 0.6867]]}, "run_times": ["r²SCAN and HSE06 on the channel's crystal in our DFT code (4 atoms): 11 s on 16 vCPUs (Intel Xeon).", "melt, quench and vibrations of the glass with PET-MAD, 6 runs (102 atoms): 1,616 to 1,749 s each on 4 vCPUs (AMD EPYC).", "r²SCAN relaxation of the glass in our DFT code, 6 runs (102 atoms): 193 to 547 s each on 16 vCPUs (Intel Xeon).", "levels of the glass in our DFT code, once with HSE06 and twice with dielectric-dependent PBE0, 6 runs (102 atoms): 389 to 582 s each on 16 vCPUs (Intel Xeon).", "melt and quench of the insulator on the channel with PET-MAD, 10 runs (293 atoms): 1,023 to 1,816 s each on 16 vCPUs (AMD EPYC).", "r²SCAN relaxation of the stack in our DFT code, 10 runs (383 atoms): 546 to 1,021 s each on 16 vCPUs (Intel Xeon)."]}